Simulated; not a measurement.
{"molecule": "Y(NEtMe)2(OH)", "what": "The cross section and rate for the ionisation of bis(ethylmethylamido)(hydroxo)yttrium by electrons, with its polarisability, in the gas", "formula": "C6H17N2OY", "ligands": {"NEtMe": "ethylmethylamido", "OH": "hydroxo"}, "about": "Each species is calculated as one molecule in vacuum, in its lowest form found. Molecules are chosen to fill series, and some have never been made.", "series": ["The ions of M(NEtMe)2(OH), in the gas", "The ions of Y(OH)X2, in the gas", "The ions of Y(NEtMe)2X, in the gas"], "method": {"structure": "The lowest form found of the neutral, a singlet, from starts that the learned potential OrbMol-v2 proposed. It was relaxed in ωB97X-D3(BJ), in PySCF.", "cross_section": "The binary-encounter-Bethe (BEB) model of Kim and Rudd (Phys. Rev. A 50, 3954), a formula with no fitted constant, on the binding and kinetic energies of Hartree–Fock orbitals from PySCF 2.15.1. Those are in def2-TZVP. The level with the largest share (67%) of the orbital that ωB97X-D3(BJ)'s ion lacks is moved to ωB97M-V's vertical ionisation energy, as is any that lies above that, and the others keep Hartree–Fock's energies, which are often too deep. The rates depend strongly on those levels, so they're rougher than the peak. It's the total over all the ions that a collision gives, but leaves out excitation followed by autoionisation. Orbitals of like energies are listed together. Atoms beyond Ne have that basis uncontracted, and SBKJC core potentials, after Huo and Kim (Chem. Phys. Lett. 319, 576). Ionisation from those cores is left out.", "on_G₀W₀'s_levels": "The same sum, on ωB97X-D3(BJ)'s orbitals in that basis, with their binding energies from PySCF's G₀W₀ (density-fitted, by analytic continuation), and with no level moved. Each estimates a band of the photoelectron spectrum, without spin–orbit coupling, though beyond about 20 eV a real band often breaks up into satellites. Levels that DFT puts deeper than 40 eV only keep DFT's energies, and are marked so. A level's make-up is Löwdin's, in the free atoms' orbitals.", "dipole_and_polarisability": "ωB97M-V without its VV10 term, in PySCF, with all electrons in x2c-TZVPPall and diffuse functions. The polarisability is the electronic part alone, from the dipole in small static fields."}, "checks_against_measurements": ["On 1 measured peak cross section of a transition metal's compound, BEB on Hartree–Fock's levels is off by 0.30 Å² (2.0%), but that is too few to judge. BEB on G₀W₀'s levels is off by 9.7%.", "The rates, and the cross sections away from the peak, aren't checked.", "On 23 measured first photoelectron bands of transition metals' compounds (mostly closed shells), G₀W₀ is off by a mean of 0.25 eV (2.6%) and at most 0.7 eV, which passes the limit of 5% that was set beforehand. Their deeper levels aren't checked.", "On 16 measured polarisabilities (of hydrides, halides, three metallocenes and OsO4), ωB97M-V is off by a mean of 0.31 Å³ (3.6%), which passes the limit of 6% that was set beforehand, as do its trends. It had no case like this one, so this counts as unchecked."], "vertical_ionisation_energy_eV": {"ωB97M-V": 7.37, "PBE0-D3(BJ)": 6.94, "r²SCAN-D4": 6.69, "B2GP-PLYP-D3(BJ)": 7.37}, "Hartree–Fock_orbitals_[binding_eV,kinetic_eV,electrons]": [[8.4, 38.7, 2, "moved to the ionisation energy"], [8.7, 37.8, 2], [11.1, 45.4, 2], [11.5, 41.9, 2], [12.3, 53.8, 4], [12.9, 37.3, 4], [13.2, 29.8, 4], [14.1, 30.9, 4], [15.1, 26.4, 4], [15.7, 30.4, 2], [16.2, 31.4, 4], [16.4, 31.2, 2], [16.8, 29.1, 2], [16.8, 32.2, 2], [16.9, 36.9, 2], [21.2, 37.3, 4], [23.7, 37.7, 4], [27.1, 36.7, 4], [31.1, 45.9, 4], [32.7, 61.6, 2], [34.9, 36.1, 4], [36.1, 46.4, 2], [59.8, 24.3, 2], [305.5, 436.0, 12], [421.5, 601.9, 4], [557.7, 794.4, 2]], "BEB_cross_section_Å²": {"8 eV": 0.149, "10 eV": 0.862, "12 eV": 1.74, "15 eV": 4.13, "20 eV": 9.77, "30 eV": 18.1, "50 eV": 25.4, "70 eV": 27.1, "100 eV": 26.6, "200 eV": 21.3, "500 eV": 12.6, "1000 eV": 7.64}, "its_peak": {"eV": 76, "Å²": 27.2}, "BEB_rate_coefficient_for_Maxwellian_electrons_m³_per_s": {"kT = 2 eV": {"value": 1.1e-15, "with_the_methods'_highest_and_lowest_ionisation_energies": [1.1e-15, 1.5e-15]}, "kT = 3 eV": {"value": 6.7e-15, "with_the_methods'_highest_and_lowest_ionisation_energies": [6.7e-15, 8e-15]}, "kT = 5 eV": {"value": 3.8e-14, "with_the_methods'_highest_and_lowest_ionisation_energies": [3.8e-14, 4.1e-14]}, "kT = 10 eV": {"value": 1.9e-13, "with_the_methods'_highest_and_lowest_ionisation_energies": [1.9e-13, 1.9e-13]}}, "on_G₀W₀'s_levels": {"G₀W₀_levels_[binding_eV,kinetic_eV,electrons,make-up]": [[7.6, 39.7, 2, "71% N 2p"], [7.8, 38.5, 2, "64% N 2p"], [9.9, 50.3, 2, "40% N 2p, 27% O 2p"], [10.3, 43.4, 2, "49% N 2p"], [10.8, 53.4, 4, "75% O 2p"], [12.0, 38.5, 2, "63% C 2p, 21% H 1s"], [12.3, 32.6, 6, "55% C 2p, 36% H 1s"], [13.2, 31.4, 4, "52% C 2p, 35% H 1s"], [14.1, 26.9, 4, "58% C 2p, 33% H 1s"], [14.5, 30.7, 2, "59% C 2p, 21% H 1s"], [14.8, 40.7, 2, "34% C 2p, 28% O 2p"], [15.2, 31.7, 2, "54% C 2p, 20% N 2p"], [15.3, 37.5, 4, "38% C 2p"], [15.5, 24.6, 4, "60% C 2p, 26% H 1s"], [18.8, 38.1, 4, "30% C 2p, 30% H 1s"], [21.0, 38.8, 4, "39% C 2s, 33% H 1s"], [23.7, 37.7, 4, "52% C 2s, 26% H 1s"], [26.5, 46.5, 4, "34% N 2s, 31% C 2s"], [28.2, 69.9, 2, "61% O 2s"], [31.6, 36.8, 6, "91% Y 4p"], [52.8, 24.4, 2, "97% Y 4s", "DFT's"], [279.6, 435.5, 12, "99% C 1s", "DFT's"], [390.6, 601.4, 4, "100% N 1s", "DFT's"], [521.4, 793.9, 2, "100% O 1s", "DFT's"]], "BEB_cross_section_Å²": {"8 eV": 0.136, "10 eV": 1.03, "12 eV": 2.41, "15 eV": 5.72, "20 eV": 12.5, "30 eV": 21.9, "50 eV": 29.5, "70 eV": 31.1, "100 eV": 30.2, "200 eV": 23.9, "500 eV": 14.0, "1000 eV": 8.48}, "its_peak": {"eV": 73, "Å²": 31.1}, "BEB_rate_coefficient_for_Maxwellian_electrons_m³_per_s": {"kT = 2 eV": 1.4e-15, "kT = 3 eV": 8.9e-15, "kT = 5 eV": 4.9e-14, "kT = 10 eV": 2.3e-13}, "agreement": "Its first level, at 7.56 eV, is 3% above ωB97M-V's vertical ionisation energy. Its peak is 15% above that on Hartree–Fock's levels, and its rate at kT = 3 eV is 32% above theirs."}, "in_ωB97M-V": {"dipole_moment_D": 0.69, "mean_polarisability_Å³": 20.9}, "atoms_in_ωB97X-D3(BJ)_Å": "Y 0.000 0.000 0.000; C -0.622 -2.647 -1.911; C -1.425 -2.855 -0.632; N -1.278 -1.728 0.263; C -2.090 -1.871 1.455; H 0.452 -2.522 -1.696; H -0.966 -1.744 -2.450; H -0.729 -3.497 -2.602; H -1.098 -3.799 -0.145; H -2.494 -3.010 -0.894; H -3.177 -1.914 1.231; H -1.844 -2.792 2.024; H -1.935 -1.020 2.143; C 1.661 2.667 1.142; C 0.203 2.867 1.541; N -0.607 1.738 1.138; C -1.985 1.879 1.563; H 1.766 2.542 0.051; H 2.287 3.521 1.444; H 2.082 1.766 1.626; H 0.144 3.019 2.640; H -0.173 3.811 1.089; H -2.596 1.026 1.213; H -2.091 1.922 2.667; H -2.459 2.798 1.159; O 1.658 -0.016 -1.196; H 2.432 -0.030 -1.756", "run_times": ["ωB97X-D3(BJ) relaxations of a neutral species, with its vibrations, and its single points in four functionals and with spin–orbit coupling, and its ions at that structure, its Hartree–Fock orbitals and its dipole in small fields, in PySCF (27 atoms): 1,213 s on 16 vCPUs (AMD EPYC).", "ωB97X-D3(BJ) single points of a neutral and its cation, with the neutral's Hartree–Fock orbitals and G0W0 levels, in PySCF (27 atoms): 169 s on 16 vCPUs (Intel Xeon)."]}